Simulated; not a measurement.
{"formula": "Rb2Th2Se5", "space_group": "Cmce", "property": "Bader charges", "method": {"name": "r²SCAN+rVV10, with Bader's analysis of the density", "program": "our DFT code", "known_error": "In our tests on over 100 crystals, our DFT code's and VASP's mean charges of an element differed by 0.01 e in the median, and by about 0.3 e at most, in perchlorates, where our DFT code's match a calculation with all the electrons."}, "notes": ["A Bader charge is not an oxidation state: in a salt it's usually smaller, and in an alloy it also counts how the atoms share the space.", "Our own script averages the atoms' charges, and gives any maximum of the density on a bond between two like atoms of a non-metal or metalloid to those atoms.", "The values leave out spin–orbit coupling.", "The remaining notes are on the crystal's structure and ground state.", "The gap in r²SCAN+rVV10 is typically 20 to 30% too narrow, by our tests.", "With spin–orbit coupling a gap in r²SCAN+rVV10 is usually too narrow, so it needn't be nearer the real one than the gap without."], "values": {"mean_charges_e": {"Rb": 0.8, "Th": 2.22, "Se": -1.21}, "mean_basin_volumes_Å3": {"Rb": 28.6, "Th": 21.4, "Se": 34.9}}, "structure": {"cell": {"a": 16.484, "b": 8.175, "c": 8.18}, "sites": [["Rb", "8d", 0.2061, 0, 0], ["Th", "8f", 0, 0.1632, 0.3367], ["Se", "4a", 0, 0, 0], ["Se", "16g", 0.1123, 0.1445, 0.6444]], "relaxed_in": "r²SCAN+rVV10", "starting_structure": "a calculated one from the Alexandria database"}, "ground_state": {"method": "r²SCAN+rVV10", "program": "our DFT code", "energy_above_hull_meV_per_atom": 4, "magnetic_order": "none"}, "run_times": {"this_property": ["Our DFT code, r²SCAN+rVV10 single point with Bader charges (18 atoms, 90 k-points): 25 s on 16 vCPUs (Intel Xeon)."]}}